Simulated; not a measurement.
{"formula": "Y2RuGa", "space_group": "P4/mmm", "property": "Mössbauer parameters", "of": {"nucleus": "99Ru"}, "method": {"name": "r²SCAN", "program": "dft", "known_error": "In our tests its isomer shifts missed 11 measured ones by 0.06 mm/s on average, of a range of 1.9."}, "notes": ["The parameters are for atoms at rest. Velocities are for the γ ray of 89.4 keV. The coupling is eQVzz, for the excited level's tabulated quadrupole moment Q of +231 mb (Stone, IAEA, INDC(NDS)-0833, 2021).", "The isomer shift is against Ru metal, from the density at the nucleus by a straight line that is fitted to the measured shifts of 11 sites. Four of those are complex ions, which we calculated in salts of our own choice. We haven't compared this nucleus's calculated couplings with measured ones."], "caution": "The crystal's structure or ground state is in some doubt; see the notes after the results.", "structure": {"cell": {"a": 4.882, "c": 3.534}, "sites": [["Y", "2e", 0, 0.5, 0.5], ["Ru", "1a", 0, 0, 0], ["Ga", "1c", 0.5, 0.5, 0]], "relaxed_in": "r²SCAN", "starting_structure": "a calculated one from the Alexandria database"}, "values": {"sites": {"Ru": {"isomer_shift_mm_per_s": -0.14, "quadrupole_coupling_mm_per_s": -0.12, "Vzz_1e21_V_per_m2": -1.56, "asymmetry": 0, "Vzz_axis": "along c"}}}, "ground_state": {"method": "r²SCAN", "program": "dft", "energy_above_hull_meV_per_atom": 83, "magnetic_order": "none"}, "notes_on_the_results": {"notes": ["By Löwdin's projections, Ru's d orbitals hold 7.50 electrons, and dxy + dx²−y² − (dxz + dyz)/2 − dz² is +0.02, with z along the axis of Vzz. These counts move charge from anions to cations, so they compare only between sites with like neighbours, and to about 0.03 electron. A positive imbalance makes Vzz more positive, but uneven p orbitals, which aren't counted, often outweigh it.", "The remaining notes are on the crystal's structure and ground state.", "Another structure of this formula, one built by analogy with a form of Ho₂RuGa, in space group P4/mmm too but with its atoms arranged differently, lies 42 meV per atom below the crystal."]}, "run_times": {"this_property": ["r²SCAN single point with electric field gradients (4 atoms, 11,264 k-points): 22 s on 16 vCPUs (Intel Xeon).", "r²SCAN single point with electric field gradients (4 atoms, 4,608 k-points): 30 s on 4 vCPUs (Intel Xeon).", "r²SCAN single point (4 atoms, 2,560 k-points): 36 s on 4 vCPUs (Intel Xeon).", "Together these used 10 vCPU-minutes."]}}